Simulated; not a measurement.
{"formula": "AgIrF6", "space_group": "C2/m", "property": "orbital make-up of the electronic states", "method": {"name": "r²SCAN, with Löwdin's projections of the states", "program": "our DFT code", "known_error": "In our tests on 61 crystals, our DFT code and VASP agreed within 0.05 eV on a centre and 1 point on a share nine times in ten, but another choice of orbitals often changes a share by 10 to 60% of itself, and typically moves a centre by 0.1 eV, or by 0.3 for an early metal's d and 0.7 for a metal's p."}, "notes": ["Our DFT code projects the states on free atoms' orbitals, made orthogonal by Löwdin's method, and our own script averages over energy, so counts and shares are approximate.", "A shell's centre is the mean energy of the middle 80% of its filled states, over all its element's atoms, and its marks are the means around their 10% and 90% points. Its count includes its share of the bonds, so a formally empty shell has one too.", "What a shell has below the lowest energy that is counted, as in the 2s bands of N, O and F, is left out, so its count can be short.", "Energies are from the valence-band top, and states are counted down to −12 eV. A shell may have gaps between its marks, so its centre is a mean and needn't be a level. Weight in a distant band can pull a mark far out, and the centre too.", "The shares of the highest filled and the lowest empty state are means over any states that are degenerate with them. Those within 0.3 eV can differ, since a flatter band nearby can outweigh that state.", "The rest of the states lies in shells that aren't named, such as most elements' outer s, or in no orbital, as between the atoms. Most metals' empty p shells aren't projected on, so their neighbours' counts and shares take in part of that weight.", "These states are calculated without spin–orbit coupling, which would split Ir 5d.", "The remaining notes are on the crystal's structure and ground state.", "The magnetic orders were compared without spin–orbit coupling, which is strong on Ir, and can change which is lowest.", "r²SCAN can choose the wrong magnetic order, or give one to a crystal that really has none."], "caution": "The crystal's structure or ground state is in some doubt; see the notes after the results.", "values": {"filled_shells": {"Ag 4d": {"electrons_per_atom": 9.8, "centre_eV": -1.17, "lower_mark_eV": -2.7, "upper_mark_eV": -0.5}, "Ir 5d": {"electrons_per_atom": 6.1, "centre_eV": -4.5, "lower_mark_eV": -7.6, "upper_mark_eV": -0.3}, "F 2p": {"electrons_per_atom": 5.5, "centre_eV": -4.48, "lower_mark_eV": -7.0, "upper_mark_eV": -2.4}}, "shares_within_0.3_eV_of_the_valence_band_top_percent": {"Ir 5d": 46, "F 2p": 35, "Ag 4d": 18, "the rest": 1}, "shares_within_0.3_eV_of_the_conduction_band_bottom_percent": {"Ir 5d": 58, "F 2p": 34, "Ag 4d": 6, "the rest": 2}, "shares_of_the_highest_filled_state_percent": {"Ir 5d": 52, "F 2p": 38, "Ag 4d": 9, "the rest": 1}, "shares_of_the_lowest_empty_state_percent": {"Ir 5d": 62, "F 2p": 32, "Ag 4d": 2, "the rest": 4}}, "structure": {"cell": {"a": 8.122, "b": 6.071, "c": 5.397, "beta": 115.39}, "sites": [["Ag", "2a", 0, 0, 0], ["Ir", "2d", 0, 0.5, 0.5], ["F", "4i", 0.2642, 0, 0.4788], ["F", "8j", 0.0803, 0.2794, 0.7806]], "relaxed_in": "r²SCAN", "starting_structure": "a calculated one from the Alexandria database"}, "ground_state": {"method": "r²SCAN", "program": "our DFT code", "energy_above_hull_meV_per_atom": 12, "magnetic_order": "antiferromagnetic"}, "notes_on_the_results": {"notes": ["The remaining notes are on the crystal's structure and ground state.", "The crystal lies 12 meV per atom above another structure of this formula, one from OQMD in space group R-3.", "Without a U, the gap in r²SCAN of a compound with moments on an open d shell can be several times too narrow."]}, "run_times": {"this_property": ["Our DFT code, r²SCAN single point with density of states (16 atoms, 144 k-points, 968-point k-mesh for the density of states, spin-polarised): 90 s on 16 vCPUs (AMD EPYC)."]}}